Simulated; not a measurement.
{"material": "amorphous SiO₂/largely crystalline HfO₂ with an oxide layer of Mg, at 10.9×10¹⁴ cations/cm²", "family": "thinner and thicker dipole layers between amorphous silica and largely crystalline hafnia", "design": {"dopant": "Mg", "codopant": null, "share": 50, "cations": 12}, "added_cations_1e14_per_cm2": {"Mg": 10.88}, "method": "Learned potentials made this structure. NEP89 quenched the two films, and PET-MAD relaxed them, and then, with every mass set to 25 u, melted the middle of the stack at 5000 K, held it at 3200 K for 4.5 ps, cooled it to 1400 K in 9 ps and then to 100 K, and relaxed it. r²SCAN at 500 eV (PAW, Γ point, dipole correction) then relaxed it for up to 12 steps, towards 0.12 eV/Å. Atoms tagged 0 stayed where the potentials put them, and those tagged 2 moved as one body. The undoped stacks' and crystalline oxides' values were calculated beforehand in the DFT code, with the same PAW files. A threshold shift is the vacuum step of a blank, which is the same stack with a layer of HfO₂, less this stack's. The blank's layer has as many cations as this one. What HSE06 adds to the blank is taken from a blank with eight. No cell was tested for whether bonds still join the silica to the hafnia.", "check_against_measurements": "At this dose the method failed its check. With La, Al and Y, mean shifts from the blank were 0.37 V off, where predicting no shift gives 0.29, though the three came out in the measured order. From the stack with no layer, which wasn't the check's zero, they were 0.20 V off. The measured values were interpolated or scaled from other doses, and the other elements and quantities are unchecked at this one. Measured with Mg alone, in other stacks: −0.2 V (Ritzenthaler et al., ICICDT 2015) and −0.5 V (Sato et al., VLSI Symposium 2008), both at unknown doses.", "limits": "There is no silicon channel, gate metal or fixed charge, and the layer was put at the interface by hand. The potentials have no explicit long-range electrostatics. PET-MAD's energies favour large dipoles more than r²SCAN's do, so it probably exaggerates differences between layers. The slab's free faces can set its gap. The melt's height is fixed by an assumed volume for each oxide, which the added thickness mostly repeats.", "note": "This is one small glass. Its step scatters from glass to glass by 0.6 to 1.2 V, depending on the layer, so only the mean of many is a prediction. A state's shares are as the DFT code divides it among the atoms, and another division would give other shares.", "zero_of_the_shifts": "The blank only adds HfO₂ to HfO₂, which should shift nothing, yet its vacuum step lies 0.41 ± 0.05 V from that of the stack with no layer, for an unknown cause. So the zero of these shifts is unsure by about that much, and those from the blank were mostly more negative than the measured ones.", "threshold_shift_of_all_cells_V": {"mean": -0.498, "standard_error": 0.091, "cells": 128, "mean_from_the_stack_with_no_layer": -0.088}, "r2SCAN": {"vacuum_step_hafnia_less_silica_eV": -1.435, "slab_gap_eV": 4.077, "highest_filled_state_shares": {"Si": 0.05, "O": 0.94, "Hf": 0.0, "Mg": 0.02}, "lowest_empty_state_shares": {"Si": 0.03, "O": 0.56, "Hf": 0.26, "Mg": 0.16}, "threshold_shift_V": 0.12, "largest_force_left_eV_per_angstrom": 0.073, "dopants": {"Mg": {"effective_coordination_number": 4.16, "oxygen_bond_angstrom": 1.997, "share_of_its_oxygens_on_Si": 0.38, "share_of_its_oxygens_on_Hf": 0.79}}, "Si_O_Si_bridges": 41, "oxygens_on_one_Si": 14, "O_O_bonds": 0}, "structure_from_the_learned_potentials": {"cell_angstrom": [10.5, 10.5, 29.0], "elements": "Si Si Si Si O Si O O O O O O O O Si O Si O O O O Si Si O Si O Si Si O Si O Si O O Si O O Si Si O Si O O O Si O Si O O O O O O O O Si O O O Si O O O O O O Si O O O Si O O O O Hf Hf Hf O O Hf O Hf O Hf O O Hf O O Hf Hf O O Hf Hf O O Hf Hf O O O O Hf O O Hf O Hf O O Hf O O O O O O O Hf O O O O Hf Hf O O O O O Hf Hf O O O O O O O O Hf Hf Mg Mg Mg O Mg O O O O Mg Mg Mg Mg O O O O O Mg Mg O Mg Mg O", "tags": "101101010100101010011001100100000010100100011100110111110010110101011110122222222111122111122121111111221112212121212212111211212211122212122222111111111111111111111111", "positions_angstrom": [[7.582, 9.448, 13.091], [0.029, 0.477, 6.446], [2.606, 1.077, 13.103], [1.384, 0.974, 10.117], [0.359, 4.674, 5.807], [9.871, 3.223, 10.933], [9.82, 3.483, 7.829], [7.034, 0.481, 12.241], [0.684, 6.24, 8.016], [7.317, 8.697, 11.662], [0.181, 1.954, 5.794], [3.672, 9.9, 8.098], [0.199, 6.946, 10.549], [10.15, 7.222, 5.818], [4.659, 3.853, 9.739], [7.643, 7.976, 5.896], [10.396, 5.833, 9.403], [6.54, 6.491, 7.694], [8.519, 3.264, 5.526], [5.749, 10.321, 9.928], [1.758, 8.003, 12.336], [5.299, 6.483, 8.706], [2.772, 0.63, 7.497], [4.045, 4.193, 12.93], [7.097, 10.076, 10.764], [7.267, 3.893, 7.748], [9.726, 9.904, 8.967], [3.191, 5.059, 11.872], [4.418, 3.445, 8.197], [9.18, 8.419, 6.322], [9.658, 9.838, 5.646], [4.358, 3.107, 6.627], [4.987, 6.878, 5.615], [2.139, 1.494, 8.725], [8.493, 5.092, 16.265], [1.559, 10.446, 6.654], [2.02, 2.328, 13.97], [0.732, 6.16, 6.386], [6.57, 6.749, 6.105], [5.25, 7.98, 9.261], [3.713, 6.039, 6.278], [9.44, 8.628, 7.941], [3.912, 6.239, 7.882], [5.361, 2.699, 10.534], [4.493, 9.374, 9.436], [3.814, 6.566, 11.605], [8.556, 4.02, 8.703], [9.779, 0.637, 7.89], [4.226, 0.996, 13.374], [6.69, 8.852, 14.27], [2.232, 6.563, 5.885], [0.136, 1.894, 10.487], [5.502, 5.284, 9.75], [4.735, 5.972, 15.168], [8.451, 3.225, 10.112], [0.717, 6.759, 12.086], [7.074, 5.351, 5.455], [8.817, 5.601, 9.026], [9.581, 3.111, 12.54], [9.993, 3.36, 6.218], [0.221, 4.464, 10.283], [2.313, 1.04, 11.47], [3.708, 4.437, 5.93], [0.644, 10.006, 9.79], [3.584, 1.677, 6.538], [1.624, 5.391, 12.362], [7.146, 3.866, 6.124], [3.214, 4.28, 10.449], [3.527, 9.118, 10.722], [8.442, 10.22, 9.913], [3.37, 8.072, 11.956], [5.812, 2.971, 5.893], [2.65, 0.766, 17.444], [0.682, 6.677, 23.492], [7.685, 6.677, 23.485], [4.185, 0.058, 22.014], [5.934, 2.723, 23.115], [7.684, 0.06, 22.016], [5.934, 4.193, 21.722], [9.437, 6.722, 21.529], [9.434, 2.722, 23.122], [7.65, 0.348, 19.959], [4.119, 9.814, 17.905], [9.157, 4.991, 17.802], [0.511, 9.002, 17.734], [5.936, 6.721, 21.529], [9.435, 4.194, 21.731], [1.14, 4.226, 18.175], [7.868, 7.933, 19.156], [4.249, 5.753, 19.942], [8.134, 1.901, 13.574], [7.685, 5.308, 22.012], [7.68, 3.87, 23.542], [0.671, 5.4, 19.782], [0.685, 5.31, 22.018], [10.236, 7.038, 15.184], [2.82, 3.296, 18.811], [0.627, 7.924, 19.492], [5.952, 7.262, 15.889], [2.258, 1.465, 19.374], [10.075, 7.286, 17.317], [5.639, 0.621, 17.65], [2.431, 1.474, 21.532], [2.433, 9.446, 21.731], [9.364, 1.1, 19.346], [5.833, 3.19, 18.62], [2.455, 8.56, 17.811], [0.682, 0.06, 22.018], [5.936, 1.47, 21.532], [6.131, 7.065, 19.498], [2.431, 6.725, 21.534], [7.253, 4.077, 16.241], [4.184, 5.309, 22.013], [1.643, 6.717, 15.062], [4.186, 6.675, 23.488], [2.673, 5.742, 17.853], [9.433, 9.445, 21.726], [4.185, 3.868, 23.54], [0.723, 0.15, 19.832], [5.935, 9.443, 21.725], [6.173, 2.32, 16.756], [0.385, 2.535, 18.925], [7.644, 5.478, 19.908], [0.684, 1.428, 23.493], [4.031, 0.434, 19.776], [9.429, 6.682, 19.28], [2.434, 2.722, 23.118], [8.226, 2.216, 18.034], [7.683, 9.119, 23.542], [0.681, 9.12, 23.543], [5.813, 6.356, 17.656], [10.051, 6.978, 13.176], [2.64, 7.094, 19.367], [2.433, 7.973, 23.119], [4.185, 9.117, 23.542], [0.684, 3.87, 23.545], [9.695, 0.008, 17.656], [7.684, 1.428, 23.491], [4.776, 8.924, 16.152], [4.184, 1.426, 23.487], [2.434, 4.195, 21.729], [9.434, 1.474, 21.535], [5.935, 7.971, 23.115], [9.433, 7.972, 23.115], [0.422, 3.449, 14.43], [5.315, 4.255, 14.434], [2.197, 8.482, 14.368], [3.959, 8.541, 13.371], [2.867, 5.507, 15.863], [1.605, 3.869, 16.203], [9.814, 1.83, 14.883], [9.749, 4.927, 15.249], [1.898, 10.322, 13.835], [4.968, 9.871, 14.32], [5.132, 2.476, 12.355], [2.755, 2.279, 15.907], [4.357, 4.492, 18.489], [4.467, 8.278, 19.273], [4.549, 3.084, 15.926], [6.637, 3.122, 13.48], [0.395, 8.982, 15.567], [7.264, 1.279, 15.348], [0.1, 0.049, 14.419], [5.94, 1.322, 19.555], [7.956, 6.589, 15.768], [8.884, 1.267, 16.463], [7.637, 3.983, 18.677], [8.95, 10.142, 13.525]]}, "structure_after_r2SCAN": {"cell_angstrom": [10.5, 10.5, 29.0], "elements": "Si Si Si Si O Si O O O O O O O O Si O Si O O O O Si Si O Si O Si Si O Si O Si O O Si O O Si Si O Si O O O Si O Si O O O O O O O O Si O O O Si O O O O O O Si O O O Si O O O O Hf Hf Hf O O Hf O Hf O Hf O O Hf O O Hf Hf O O Hf Hf O O Hf Hf O O O O Hf O O Hf O Hf O O Hf O O O O O O O Hf O O O O Hf Hf O O O O O Hf Hf O O O O O O O O Hf Hf Mg Mg Mg O Mg O O O O Mg Mg Mg Mg O O O O O Mg Mg O Mg Mg O", "tags": "101101010100101010011001100100000010100100011100110111110010110101011110122222222111122111122121111111221112212121212212111211212211122212122222111111111111111111111111", "positions_angstrom": [[7.558, 9.577, 12.996], [0.029, 0.477, 6.446], [2.548, 1.234, 13.027], [1.375, 0.989, 10.1], [0.359, 4.674, 5.807], [9.901, 3.282, 10.89], [9.82, 3.483, 7.829], [6.984, 0.571, 12.128], [0.684, 6.24, 8.016], [7.253, 8.778, 11.601], [0.181, 1.954, 5.794], [3.672, 9.9, 8.098], [0.177, 7.042, 10.464], [10.15, 7.222, 5.818], [4.618, 3.894, 9.728], [7.643, 7.976, 5.896], [10.388, 5.87, 9.386], [6.54, 6.491, 7.694], [8.519, 3.264, 5.526], [5.78, 10.368, 9.78], [1.733, 8.194, 12.258], [5.299, 6.483, 8.706], [2.772, 0.63, 7.497], [3.966, 4.39, 12.894], [7.076, 10.142, 10.68], [7.267, 3.893, 7.748], [9.726, 9.904, 8.967], [3.13, 5.23, 11.804], [4.418, 3.445, 8.197], [9.18, 8.419, 6.322], [9.658, 9.838, 5.646], [4.358, 3.107, 6.627], [4.987, 6.878, 5.615], [2.139, 1.494, 8.725], [8.339, 5.344, 15.976], [1.559, 10.446, 6.654], [1.861, 2.512, 13.751], [0.732, 6.16, 6.386], [6.57, 6.749, 6.105], [5.24, 7.981, 9.264], [3.713, 6.039, 6.278], [9.44, 8.628, 7.941], [3.912, 6.239, 7.882], [5.273, 2.725, 10.537], [4.518, 9.396, 9.397], [3.776, 6.722, 11.551], [8.556, 4.02, 8.703], [9.779, 0.637, 7.89], [4.15, 1.249, 13.384], [6.643, 9.056, 14.189], [2.232, 6.563, 5.885], [0.146, 1.923, 10.514], [5.509, 5.293, 9.756], [4.637, 6.272, 14.896], [8.466, 3.22, 10.1], [0.684, 6.961, 12.01], [7.074, 5.351, 5.455], [8.817, 5.601, 9.026], [9.559, 3.274, 12.472], [9.993, 3.36, 6.218], [0.25, 4.505, 10.238], [2.343, 1.078, 11.408], [3.708, 4.437, 5.93], [0.635, 10.024, 9.798], [3.584, 1.677, 6.538], [1.57, 5.58, 12.289], [7.146, 3.866, 6.124], [3.18, 4.402, 10.406], [3.555, 9.246, 10.681], [8.457, 10.265, 9.898], [3.349, 8.232, 11.922], [5.812, 2.971, 5.893], [2.458, 1.018, 17.178], [0.495, 6.966, 23.193], [7.498, 6.966, 23.186], [3.998, 0.347, 21.715], [5.747, 3.012, 22.816], [7.497, 0.349, 21.717], [5.747, 4.482, 21.423], [9.25, 7.01, 21.23], [9.246, 3.011, 22.822], [7.458, 0.66, 19.663], [3.93, 10.075, 17.677], [8.968, 5.232, 17.521], [0.345, 9.284, 17.565], [5.749, 7.01, 21.23], [9.248, 4.482, 21.432], [0.973, 4.498, 17.873], [7.689, 8.202, 18.864], [4.064, 6.006, 19.646], [8.021, 2.079, 13.374], [7.498, 5.597, 21.712], [7.493, 4.159, 23.243], [0.505, 5.666, 19.486], [0.498, 5.599, 21.718], [10.159, 7.29, 15.017], [2.648, 3.568, 18.525], [0.457, 8.184, 19.277], [5.835, 7.526, 15.663], [2.066, 1.756, 19.084], [9.93, 7.539, 17.116], [5.425, 0.91, 17.359], [2.244, 1.762, 21.233], [2.246, 9.735, 21.432], [9.178, 1.395, 19.048], [5.667, 3.465, 18.35], [2.286, 8.815, 17.562], [0.495, 0.349, 21.718], [5.749, 1.759, 21.232], [5.96, 7.334, 19.212], [2.244, 7.013, 21.234], [7.058, 4.366, 15.892], [3.997, 5.598, 21.714], [1.55, 6.923, 14.898], [3.999, 6.964, 23.188], [2.504, 5.993, 17.543], [9.246, 9.734, 21.426], [3.998, 4.157, 23.241], [0.536, 0.416, 19.52], [5.748, 9.731, 21.426], [5.995, 2.596, 16.498], [0.205, 2.814, 18.638], [7.469, 5.748, 19.622], [0.497, 1.716, 23.193], [3.847, 0.714, 19.502], [9.247, 6.939, 19.004], [2.247, 3.011, 22.818], [8.018, 2.478, 17.703], [7.496, 9.408, 23.243], [0.494, 9.409, 23.244], [5.661, 6.559, 17.404], [9.963, 7.226, 13.016], [2.464, 7.33, 19.075], [2.246, 8.261, 22.82], [3.998, 9.406, 23.242], [0.498, 4.159, 23.246], [9.453, 0.212, 17.434], [7.498, 1.716, 23.192], [4.634, 9.158, 15.973], [3.996, 1.715, 23.187], [2.247, 4.484, 21.429], [9.247, 1.762, 21.236], [5.748, 8.26, 22.816], [9.246, 8.26, 22.816], [0.259, 3.635, 14.236], [5.376, 4.583, 14.281], [2.227, 8.696, 14.396], [3.952, 8.756, 13.306], [2.791, 5.623, 15.541], [1.45, 4.074, 15.929], [9.639, 2.005, 14.731], [9.622, 5.165, 15.009], [1.886, 10.508, 13.828], [4.961, 10.15, 14.214], [4.996, 2.707, 12.353], [2.633, 2.513, 15.671], [4.194, 4.769, 18.159], [4.299, 8.541, 19.017], [4.375, 3.473, 15.751], [6.597, 3.365, 13.28], [0.306, 9.211, 15.427], [7.026, 1.452, 15.08], [0.05, 0.274, 14.286], [5.744, 1.614, 19.269], [7.835, 6.854, 15.523], [8.608, 1.362, 16.206], [7.452, 4.263, 18.388], [8.93, 10.262, 13.398]]}, "run_times": ["melt and quench of 2 cells with the learned potential PET-MAD, 64 runs (168 atoms): 2,048 to 5,435 s each on 4 vCPUs (AMD EPYC, Intel Xeon).", "r²SCAN relaxation, 128 runs (168 atoms): 111 to 1,016 s each on 16 vCPUs (AMD EPYC, Intel Xeon).", "HSE06 single point, 4 runs (168 atoms): 385 to 671 s each on 16 vCPUs (AMD EPYC, Intel Xeon)."]}